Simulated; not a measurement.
{"formula": "In2Te3", "space_group": "Imm2", "property": "relaxed structure and ground state", "method": {"name": "rev-vdW-DF2", "program": "VASP 6.6.1", "in_general": "The crystal is relaxed with density functional theory in VASP, a plane-wave PAW code, using rev-vdW-DF2, a nonlocal van der Waals functional, with spin. DFT starts from a learned potential's guess (PET-MAD or PET-OMat) where that lies near the starting structure, and from the starting structure too where the guess goes far. A few collinear magnetic orders are tried wherever a moment survives, and the relaxation keeps the starting symmetry unless such an order lowers it. All this is at 0 K, for perfectly ordered crystals, without zero-point energy, spin–orbit coupling or a Hubbard U. VASP gives the energies, forces and stresses, and our own optimiser moves the atoms and the cell, with the stress corrected for the finite cutoff.", "caveats": ["The real crystal is zinc blende with a third of its In sites empty, at random or in a large superstructure. This is a small ordered model of it, in Imm2."]}, "structure": {"cell": {"a": 4.402, "b": 13.202, "c": 6.23}, "sites": [["In", "4d", 0, 0.1601, 0], ["Te", "2a", 0, 0, 0.2865], ["Te", "4d", 0, 0.3539, 0.2031]], "relaxed_in": "rev-vdW-DF2", "starting_structure": "a calculated one from the Materials Project", "before_relaxation": {"space_group": "Imm2", "cell": {"a": 4.474, "b": 13.414, "c": 6.449}, "sites": [["In", "4d", 0, 0.1613, 0], ["Te", "2a", 0, 0, 0.2669], ["Te", "4d", 0, 0.3476, 0.2166]]}}, "values": {"volume_Å3_per_atom": 36.2, "density_g_per_cm3": 5.62, "formation_energy_eV_per_atom": -0.259, "band_gap_eV": 0.0, "magnetic_order": "none"}, "notes_on_the_results": {"notes": ["Relaxed In₂Te₃: space group Imm2, 5 atoms in the primitive cell, 36.20 Å³ per atom, 5.62 g/cm³", "Neighbours: In has 4 Te (1 at 2.77, 1 at 2.85 and 2 at 2.88 Å) [InTe₄ tetrahedron, angles 100 to 114°]. Te1 has 2 In at 2.77 Å (100° apart). Te2 has 3 In (1 at 2.85 and 2 at 2.88 Å).", "Formation energy: −0.259 eV per atom, from tetragonal In (space group I4/mmm) and trigonal Te (space group P3_121).", "Magnetism: no moments survive from a start with parallel spins.", "Band gap (rev-vdW-DF2): none, or under 0.05 eV, as the valence and conduction bands touch or nearly do. They are at most 0.03 eV apart, and the search goes no further. The density of states at the Fermi level, averaged over about 0.1 eV, is under 0.02 per eV per atom."]}, "run_times": {"this_calculation": ["The learned potential PET-MAD, first guess at the structure, which DFT may not use (5 atoms): 16 s on 4 vCPUs (AMD EPYC).", "VASP, rev-vdW-DF2 single point (5 atoms, 24 k-points, spin-polarised, light settings): 30 s on 16 vCPUs (AMD EPYC).", "The learned potential PET-OMat, finite-difference Hessian to precondition DFT's relaxation, 2 runs (5 atoms): 11 to 14 s each on 4 vCPUs (AMD EPYC).", "VASP, rev-vdW-DF2 relaxation, 2 runs (5 atoms): 2.2 min (243 k-points, 3 steps) and 4.3 min (120 k-points, 4 steps) on 16 vCPUs.", "VASP, rev-vdW-DF2 single point with band energies (5 atoms, 243 k-points, bands at 515 k-points): 3.4 min on 16 vCPUs (AMD EPYC).", "Together these used 2.8 vCPU-hours."]}}